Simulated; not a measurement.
{"formula": "ZnSeO3", "space_group": "Pbca", "property": "relaxed structure and ground state", "method": {"name": "LDA", "program": "dft", "in_general": "The crystal is relaxed with density functional theory in a plane-wave PAW code, using LDA, the local density approximation, with spin. DFT starts from a learned potential's guess (PET-MAD or PET-OMat) where that lies near the starting structure, and from the starting structure too where the guess goes far. A few collinear magnetic orders are tried wherever a moment survives, and the relaxation keeps the starting symmetry unless such an order lowers it. All this is at 0 K, for perfectly ordered crystals, without zero-point energy, spin–orbit coupling, a Hubbard U or long-range dispersion forces.", "caveats": ["Its PAW files were made for PBE, and in tests two programs' LDA formation energies typically differed by 0.01 eV per atom, and by 0.02 in oxides."]}, "values": {"volume_Å3_per_atom": 12.65, "density_g_per_cm3": 5.05, "formation_energy_eV_per_atom": -1.335, "band_gap_eV": 4.11, "least_direct_gap_eV": 4.11, "magnetic_order": "none"}, "structure": {"cell": {"a": 6.08, "b": 11.854, "c": 7.018}, "sites": [["Zn", "8c", 0.1357, 0.0945, 0.1076], ["Se", "8c", 0.1083, 0.1448, 0.5506], ["O", "8c", 0.0202, 0.5906, 0.1514], ["O", "8c", 0.1534, 0.5676, 0.5393], ["O", "8c", 0.2034, 0.2314, 0.9615]], "relaxed_in": "LDA", "starting_structure": "a measured one from the Crystallography Open Database", "before_relaxation": {"space_group": "Pbca", "cell": {"a": 6.225, "b": 11.976, "c": 7.188}, "sites": [["Zn", "8c", 0.1352, 0.0957, 0.1074], ["Se", "8c", 0.1118, 0.1425, 0.5445], ["O", "8c", 0.0154, 0.5932, 0.1518], ["O", "8c", 0.1602, 0.5655, 0.5311], ["O", "8c", 0.202, 0.234, 0.9657]]}}, "measured": ["Measured at an unlisted temperature: a = 6.225 Å, b = 11.976 Å and c = 7.188 Å (Bensch and Günter, Zeitschrift für Kristallographie 174, 291, 1986; COD 9017370). The relaxed volume is 5.6% smaller. In the measured cell, the relaxed fractional coordinates put every atom within 0.08 Å of its measured place."], "notes_on_the_results": {"notes": ["Relaxed ZnSeO₃: space group Pbca, 40 atoms in the primitive cell, 12.65 Å³ per atom, 5.05 g/cm³", "Neighbours: Zn has 5 O at 1.94 to 2.11 Å. Se has 3 O (1 at 1.70, 1 at 1.72 and 1 at 1.74 Å) [SeO₃ trigonal pyramid]. O1 has 1 Se at 1.74 Å and 2 Zn at 1.94 and 2.11 Å. O2 has 1 Se at 1.72 Å and 2 Zn at 1.98 and 2.06 Å. O3 has 1 Se at 1.70 Å and 1 Zn at 1.96 Å (Se–O–Zn 117°). The shortest Zn–Zn distance is 3.17 Å.", "Formation energy: −1.335 eV per atom, from hcp Zn (space group P6_3/mmc), trigonal Se (space group P3_121) and O₂ molecules.", "Magnetism: no moments survive from a start with parallel spins.", "Band gap (LDA): 4.11 eV, direct, at a point near k = (0.25, 0, 0.33). Here k is in the reciprocal axes of the conventional cell."]}, "run_times": {"this_calculation": ["The learned potential PET-MAD, first guess at the structure, which DFT may not use (40 atoms): 11 s on 4 vCPUs (Intel Xeon).", "LDA single point, 2 runs (40 atoms): 56 s (72 k-points) and 61 s (16 k-points, spin-polarised) on 4 vCPUs (Intel Xeon).", "LDA relaxation (40 atoms, 16 k-points, 8 steps): 18 s on 16 vCPUs (AMD EPYC).", "LDA single point with band energies, 2 runs (40 atoms, 16 k-points): 15 s (bands at 59 k-points) and 19 s (bands at 30 k-points) on 16 vCPUs.", "LDA single point with band energies (40 atoms, 16 k-points, bands at 12 k-points): 31 s on 4 vCPUs (Intel Xeon).", "Together these used 24 vCPU-minutes."]}}